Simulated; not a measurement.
{"formula": "Y6IrS5", "space_group": "C2/m", "property": "relaxed structure and formation energy", "method": {"name": "r²SCAN", "program": "dft", "known_error": "On compounds other than oxides and halides in our tests, it missed measured formation enthalpies by 0.06 eV per atom and volumes by 1.6% on average. Its competing phases and elements may have used one too. Put on one zero, their energies agreed within 0.13 meV per atom in nine of ten, but about one magnetic run in fifty ended in another state."}, "notes": ["A learned potential took the relaxation's first steps, and DFT finished it. No distortion of lower symmetry was looked for, except any that an order of spins or orbitals brings, so the crystal may be unstable against one.", "The values with spin–orbit coupling rest on a further run, with no atom moved. All the others leave it out.", "The hull is built from a list of measured and predicted phases of these elements, in the same method. Most of those were relaxed by a learned potential and then loosely by DFT, which in a few left the potential's cell as it was.", "In our tests the cohesive energies of 22 transition metals missed by 0.4 eV per atom on average, and a compound carries its elements' errors in proportion.", "The states at the Fermi level are averaged over about 0.1 eV.", "A label such as Y1 counts that element's sites, in the structure's order.", "The formation energy is relative to hcp Y (ferromagnetic in r²SCAN, unlike the real metal; the moments lower that metal by about 40 meV per Y atom), fcc Ir and orthorhombic S₈.", "Our list of phases has no other structure of this formula, so none was compared."], "values": {"formation_energy_eV_per_atom": -2.048, "energy_above_hull_meV_per_atom": 0, "cohesive_energy_eV_per_atom": 5.93, "band_gap_eV": 0.0, "states_at_fermi_level_per_eV_per_atom": 0.6, "unenhanced_sommerfeld_coefficient_mJ_per_K2_per_mol_of_atoms": 1.42, "density_g_per_cm3": 5.56, "volume_Å3_per_atom": 22.03, "magnetic_order": "none", "formation_energy_with_spin_orbit_eV_per_atom": -2.048, "band_gap_with_spin_orbit_eV": 0.0, "states_at_fermi_level_with_spin_orbit_per_eV_per_atom": 0.61, "dimensions_of_bonding": 3, "is_polar": false, "nearest_neighbours_Å": {"Y–Ir": 2.72, "Y–S": 2.8}, "neighbours": {"Y1": "1 Ir at 2.73 Å and 5 S (2 at 2.80, 2 at 2.85 and 1 at 2.88 Å)", "Y2": "1 Ir at 2.72 Å and 5 S (1 at 2.80, 3 at 2.81 and 1 at 2.83 Å)", "Ir": "6 Y (4 at 2.72 and 2 at 2.73 Å) [octahedron]", "S1": "6 Y (4 at 2.81 and 2 at 2.88 Å)", "S2": "6 Y (4 at 2.80 and 2 at 2.81 Å)", "S3": "6 Y (2 at 2.81, 2 at 2.83 and 2 at 2.85 Å)"}, "shortest_distances_of_other_pairs_Å": {"Y–Y": 3.83}, "lowest_mixture_of_other_formulas": [{"formula": "YS", "space_group": "Fm-3m", "share_of_atoms": 0.833, "formation_energy_eV_per_atom": -2.264, "structure_is_from": "the Materials Project"}, {"formula": "Y4Ir3", "space_group": "R-3m", "share_of_atoms": 0.117, "formation_energy_eV_per_atom": -0.859, "structure_is_from": "Alexandria"}, {"formula": "YIr2", "space_group": "Fd-3m", "share_of_atoms": 0.05, "formation_energy_eV_per_atom": -0.872, "structure_is_from": "the Materials Project"}], "energy_above_that_mixture_meV_per_atom": -18}, "structure": {"cell": {"a": 6.88, "b": 11.915, "c": 6.845, "beta": 109.56}, "sites": [["Y", "4i", 0.2429, 0, 0.7559], ["Y", "8j", 0.2423, 0.1622, 0.2421], ["Ir", "2a", 0, 0, 0], ["S", "2d", 0, 0.5, 0.5], ["S", "4g", 0, 0.3341, 0], ["S", "4h", 0, 0.1728, 0.5]], "relaxed_in": "r²SCAN", "before_relaxation": {"source": "a calculated one from the Alexandria database", "space_group": "C2/m", "cell": {"a": 6.891, "b": 11.92, "c": 6.852, "beta": 109.59}, "sites": [["Y", "4i", 0.2455, 0, 0.7529], ["Y", "8j", 0.2446, 0.1639, 0.2442], ["Ir", "2a", 0, 0, 0], ["S", "2d", 0, 0.5, 0.5], ["S", "4g", 0, 0.334, 0], ["S", "4h", 0, 0.1718, 0.5]]}}, "notes_on_the_results": {"notes": ["Through its 5 S, each Y shares edges with 8 Y, and corners with 9 Y (Y–S–Y 86 to 180°). That count leaves out Ir.", "The relaxed crystal is itself among the listed phases, one from Alexandria.", "No lower state came from starting with parallel or opposed spins. The relaxation ended with a net 0.31 μB in its cell of 12 atoms, which counts as only a trace, so the final run had no spin."]}, "run_times": {"relaxation_and_ground_state": ["The learned potential PET-MAD, first guess at the structure, which DFT may not use (12 atoms): 27 s on 4 vCPUs (AMD EPYC).", "r²SCAN single point, 4 runs (12 atoms): from 12 s (5×5×5 k-mesh, light settings) to 20 s (36 k-points, spin-polarised) on 4 vCPUs (AMD EPYC), summing to 65 s.", "r²SCAN single point, 9 runs: from 11 s (12 atoms, 5×5×5 k-mesh, spin-polarised, light settings) to 31 s (24 atoms, 75 k-points, spin-polarised, light settings) on 16 vCPUs (AMD EPYC), summing to 2.6 min.", "r²SCAN relaxation (12 atoms, 160 k-points, spin-polarised, 5 steps): 34 s on 16 vCPUs (AMD EPYC).", "r²SCAN single point with band energies (12 atoms, 192 k-points, bands at 272 k-points): 29 s on 16 vCPUs (AMD EPYC).", "r²SCAN single point with density of states (12 atoms, 80 k-points, 640-point k-mesh for the density of states): 16 s on 16 vCPUs (AMD EPYC).", "r²SCAN+SOC single point with density of states (12 atoms, 80 k-points, 640-point k-mesh for the density of states): 42 s on 16 vCPUs (AMD EPYC).", "Together these used 79 vCPU-minutes."]}}